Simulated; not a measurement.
{"formula": "ScTi2Ga4", "space_group": "I4/mmm", "property": "a calculation that gave no result", "of": {"calculation": "the spins' linear response", "settings": {"transition": "Néel", "functional": "r2SCAN"}}, "method": {"name": "the spins' linear response, for the crystal as relaxed in r²SCAN", "program": "dft"}, "notes": ["The remaining notes are on the crystal's structure and ground state.", "r²SCAN can give a metal moments that are too large, or that the real one lacks, and can choose the wrong order."], "structure": {"cell": {"a": 6.552, "c": 5.484}, "sites": [["Sc", "2a", 0, 0, 0], ["Ti", "4d", 0, 0.5, 0.25], ["Ga", "8h", 0.3014, 0.3014, 0]], "relaxed_in": "r²SCAN", "starting_structure": "a calculated one from the Materials Project"}, "ground_state": {"method": "r²SCAN", "program": "dft", "energy_above_hull_meV_per_atom": 0, "magnetic_order": "antiferromagnetic"}, "notes_on_the_results": {"notes": ["The calculation in r²SCAN gave no ordering temperature. In this calculation the moments die, so there is nothing to couple."]}, "run_times": {"this_calculation": ["r²SCAN single point (14 atoms, 72 k-points, spin-polarised, light settings): 28 s on 4 vCPUs (AMD EPYC)."]}}